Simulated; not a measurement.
{"material": "amorphous Si₅₄Li₃₀Al₁₆ oxide", "nominal_atomic_percent": {"Al": 6.48, "Li": 12.15, "O": 59.51, "Si": 21.86}, "how_its_cells_were_made": "The learned potential PET-MAD-S 1.6 cooled 6 melts of about 100 atoms (starting temperature 3900 to 4400 K) at 110 to 120 K/ps, with its pressure corrected to DFT's, to 45% of their starting temperature, and then to 300 K in a few ps. VASP, in r²SCAN+rVV10 without spin, then relaxed each glass's atoms and volume at 0 K. Springs kept the hot anions from pairing. So fast a quench leaves more disorder than a real glass has, and the composition may really crystallise or unmix.", "cell": "Number 4 of 6. One cell's values scatter about the glass's.", "atoms_in_the_cell": {"Al": 7, "Li": 11, "O": 58, "Si": 21}, "structure": {"method": "A learned potential's quench, last relaxed in r²SCAN+rVV10 by our DFT code.", "cubic_cell_side_angstrom": 10.786, "positions_angstrom": {"Al": [[10.53, 9.57, 6.07], [10.61, 7.22, 8.31], [1.38, 2.16, 1.78], [6.94, 2.4, 7.89], [9.94, 2.12, 10.57], [6.42, 10.07, 9.09], [3.61, 5.39, 0.63]], "Li": [[7.55, 7.71, 5.06], [9.95, 2.1, 6.06], [4.67, 4.3, 9.24], [5.28, 6.95, 4.24], [4.39, 8.81, 5.68], [6.29, 4.41, 3.86], [8.25, 10.61, 0.89], [7.16, 8.28, 0.21], [10.47, 9.49, 10.12], [4.47, 0.37, 6.73], [2.73, 10.56, 4.98]], "O": [[10.22, 0.23, 6.98], [5.85, 1.66, 1.21], [1.2, 3.48, 8.59], [1.05, 2.1, 0.01], [7.18, 0.19, 4.06], [4.6, 5.64, 7.83], [7.59, 6.05, 9.57], [8.95, 8.89, 0.4], [7.75, 10.62, 8.13], [0.3, 3.45, 2.19], [3.05, 2.36, 2.1], [5.1, 5.67, 10.53], [4.01, 7.0, 5.65], [2.32, 5.26, 6.86], [0.64, 8.56, 7.3], [9.2, 9.95, 2.65], [2.52, 3.96, 4.09], [9.0, 7.79, 8.09], [5.61, 4.43, 5.73], [8.85, 4.81, 2.3], [1.53, 1.55, 4.71], [5.86, 1.95, 6.54], [9.71, 0.95, 4.38], [4.81, 10.59, 8.58], [0.79, 9.93, 4.68], [8.44, 1.71, 0.67], [5.27, 10.15, 2.43], [3.06, 1.68, 9.16], [7.09, 6.48, 1.24], [0.51, 7.6, 9.86], [3.02, 4.02, 10.4], [6.45, 10.16, 0.1], [0.72, 3.5, 6.1], [6.99, 6.48, 7.01], [9.9, 0.74, 9.49], [7.06, 6.06, 3.86], [2.86, 7.54, 8.05], [3.4, 2.69, 6.14], [10.67, 5.62, 7.68], [9.02, 7.42, 2.73], [6.5, 4.07, 8.14], [6.6, 1.86, 9.52], [6.55, 8.32, 8.97], [8.66, 2.18, 7.55], [0.46, 8.37, 1.54], [3.88, 0.03, 0.27], [6.0, 8.66, 4.51], [4.93, 2.91, 3.95], [4.17, 4.8, 2.21], [0.09, 5.88, 1.06], [8.98, 9.27, 5.23], [2.26, 9.91, 9.13], [0.76, 0.66, 2.39], [4.58, 0.03, 4.88], [9.79, 3.84, 10.7], [2.52, 6.73, 0.68], [2.95, 9.8, 6.61], [6.92, 3.93, 0.39]], "Si": [[8.01, 6.17, 2.59], [10.16, 4.47, 1.36], [2.22, 9.0, 7.75], [3.43, 6.43, 6.99], [5.73, 10.15, 4.0], [0.97, 7.13, 0.56], [6.67, 5.48, 0.0], [8.68, 10.44, 4.12], [3.68, 3.5, 3.01], [2.11, 2.85, 9.76], [3.51, 0.14, 9.48], [7.55, 7.2, 8.41], [5.32, 0.12, 1.03], [0.99, 4.53, 7.38], [0.47, 0.54, 3.94], [4.95, 2.9, 5.61], [6.99, 2.32, 0.24], [2.03, 2.98, 5.27], [9.65, 8.6, 1.81], [9.12, 0.68, 8.07], [5.99, 5.2, 7.13]]}}, "density": {"method": "The volume that VASP's r²SCAN+rVV10 gave after the learned potential's quench.", "known_error": "It was 4% from the measured density (root mean square) in 45 oxide glasses and dense films.", "g_per_cm3": 2.36}, "thermal_conductivity": {"method": "Calculated by the harmonic theory of Allen and Feldman, in r²SCAN+rVV10 without spin, by our plane-wave PAW DFT code. That relaxed the cell's atoms again at its volume, to 0.003 eV/Å, and found its force constants by perturbation theory, at 500 eV and Γ. They were interpolated to 4×4×4 wavevectors, with the long-ranged forces of the Born charges. A mode's diffusivity sums its couplings to the others by the heat flux, and we gave that sum's delta function a Gaussian's standard deviation of 1.5 meV, which is four spacings of the lower half of the modes. The modes have Bose–Einstein statistics, and the structure is frozen at every temperature. Anharmonicity, the long free paths of sound waves, any electrons' heat and a film's interfaces are left out.", "known_error": "It usually reads low, and it failed its check on films. For about 55 bulk oxide glasses at room temperature, it gave a median 0.8 of the measured value, and 0.65 to 1.1 for eight in ten. About a quarter of those were measured as diffusivities, which we multiplied by our own heat capacities. For 19 oxide and nitride films the median was 0.8 too, but that range was 0.5 to 1.6, and it predicted the changes between one laboratory's films no better than assuming none. In–Zn and In–Ga–Zn oxides read 0.45 to 0.75, and no oxide of Hf or Zr could be checked. Other temperatures are nearly unchecked, and the cold values can be much lower still, as Si₃N₄'s was at 100 K.", "at_300_k_w_per_m_k": 0.948, "along_x_y_and_z_at_300_k_w_per_m_k": [0.999, 0.965, 0.882], "by_temperature_w_per_m_k": {"100 K": 0.435, "150 K": 0.63, "200 K": 0.771, "250 K": 0.873, "300 K": 0.948, "400 K": 1.05, "500 K": 1.11, "600 K": 1.15}}, "dielectric_response": {"method": "Perturbation theory in r²SCAN+rVV10 by our DFT code, on a shifted 2×2×2 mesh, with the ions' part from the harmonic modes at Γ. One soft mode can dominate that part in a cell.", "known_error": "These weren't themselves checked against measurements. In 356 oxide cells both constants were a median 2% above those of a method in VASP, whose static constant erred by about 25% against measured oxides. That one was 1.6 to 1.8 times too high for five of nine films with much La or Zr, and only 0.4 to 0.6 of the four highest measured constants, those of Nb₂O₅, SrTa₂O₆, LaLuO₃ and a bismuth borate.", "electronic_dielectric_constant": 2.3, "static_dielectric_constant": 5.19, "mean_born_charges_e": {"Al": 2.66, "Li": 1.05, "O": -1.63, "Si": 3.07}}, "run_times": ["r²SCAN+rVV10 relaxation, perturbation theory with a field and Allen–Feldman sums in our DFT code (97 atoms): 345 s on 16 vCPUs (AMD EPYC)."]}